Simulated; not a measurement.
{"formula": "C4H6N2O3", "space_group": "P2_12_12_1", "property": "effective masses", "method": {"name": "r²SCAN+rVV10 without spin–orbit coupling or phonons, as the bare bands' conductivity masses, averaged over each edge's carriers at 300 K", "program": "The DFT code and BoltzTraP2 26.3.1"}, "notes": ["A carrier's mass is the harmonic mean over directions.", "The distance to the next band is the least at one k-point, among the states within 0.1 eV of the edge.", "Coordinates of k are in the reciprocal axes of the conventional cell.", "The remaining notes are on the crystal's structure and ground state.", "In a crystal of molecules, the gap in r²SCAN+rVV10 was typically 35 to 45% narrower than by G₀W₀ in our tests."], "caution": "Some of these results are doubtful; see the notes after them.", "values": {"electron_mass_mₑ": 9.1, "electron_masses_by_direction_mₑ": {"along b": 5.7, "along a": 8.0, "along c": 33}, "electron_density_of_states_mass_mₑ": 12, "effective_density_of_conduction_states_at_300_K_per_cm3": 9.8e+20, "conduction_bottom_at": "near k = (0.4, 0, 0.03)", "distance_to_the_next_conduction_band_eV": 0.0, "hole_mass_mₑ": 8.3, "hole_masses_by_direction_mₑ": {"along c": 3.8, "along a": 18, "along b": 22}, "hole_density_of_states_mass_mₑ": 9.1, "effective_density_of_valence_states_at_300_K_per_cm3": 6.8e+20, "valence_top_at": "Γ", "distance_to_the_next_valence_band_eV": 0.0}, "structure": {"cell": {"a": 6.309, "b": 7.832, "c": 10.686}, "sites": [["C", "4a", 0.1218, 0.0525, 0.2641], ["C", "4a", 0.116, 0.8219, 0.6692], ["C", "4a", 0.1342, 0.6863, 0.5683], ["C", "4a", 0.2405, 0.9891, 0.6482], ["H", "4a", 0.0523, 0.3388, 0.8089], ["H", "4a", 0.0432, 0.5847, 0.2551], ["H", "4a", 0.1324, 0.9661, 0.3439], ["H", "4a", 0.1382, 0.44, 0.5419], ["H", "4a", 0.143, 0.1025, 0.657], ["H", "4a", 0.1746, 0.0077, 0.0601], ["O", "4a", 0.1236, 0.2975, 0.4504], ["O", "4a", 0.1325, 0.5304, 0.6132], ["O", "4a", 0.1418, 0.7242, 0.458], ["N", "4a", 0.2387, 0.6804, 0.866], ["N", "4a", 0.2473, 0.7936, 0.7808]], "relaxed_in": "r²SCAN+rVV10", "starting_structure": "a measured one from the Crystallography Open Database"}, "ground_state": {"method": "r²SCAN+rVV10", "program": "dft", "energy_above_hull_meV_per_atom": 396, "magnetic_order": "none"}, "notes_on_the_results": {"notes": ["The conduction band comes within 0.02 eV of its bottom at the zone-boundary point k = (0.5, 0, 0.5) too.", "HSE06 puts the conduction bottom near k = (0.33, 0, 0), so the electrons' masses may differ from these.", "The remaining notes are on the crystal's structure and ground state.", "Its volume ends 8% smaller than in the measured structure from which it began. The calculation leaves out thermal and zero-point expansion."], "on_the_method": {"known_error": "We have no test on crystals of molecules or on bands as narrow as its electrons' and holes', whose masses depend strongly on the functional, and whose real carriers often hop as small polarons."}}, "run_times": {"this_property": ["r²SCAN+rVV10 single point with band energies, 6 runs (60 atoms, 24 k-points): from 9 s (bands at 1 k-point) to 1.8 min (bands at 320 k-points) on 16 vCPUs, summing to 5.6 min.", "BoltzTraP2, band interpolation and Boltzmann transport (60 atoms, 10 bands, 317 irreducible k-points): 4 s on 4 vCPUs (AMD EPYC).", "Together these used 90 vCPU-minutes."]}}